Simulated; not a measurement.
{"formula": "Ni7Sn", "space_group": "Fm-3m", "property": "orbital make-up of the electronic states", "method": {"name": "r²SCAN, with Löwdin's projections of the states", "program": "our DFT code", "known_error": "In our tests on 61 crystals, our DFT code and VASP agreed within 0.05 eV on a centre and 1 point on a share nine times in ten, but another choice of orbitals often changes a share by 10 to 60% of itself, and typically moves a centre by 0.1 eV, or by 0.3 for an early metal's d and 0.7 for a metal's p."}, "notes": ["Our DFT code projects the states on free atoms' orbitals, made orthogonal by Löwdin's method, and our own script averages over energy, so counts and shares are approximate.", "A shell's centre is the mean energy of the middle 80% of its filled states, over all its element's atoms, and its marks are the means around their 10% and 90% points. Its count includes its share of the bonds, so a formally empty shell has one too.", "Energies are from the Fermi level, and states are counted down to −12 eV, or −17 for Sn 5s and Sn 5p. A shell may have gaps between its marks, so its centre is a mean and needn't be a level. Weight in a distant band can pull a mark far out, and the centre too.", "Densities of states are of both spins, and are converged to about 5%, except beside narrow peaks and in dips. Those at the Fermi level are averaged over about 0.1 eV, so beside a steep edge they take in its tail.", "The rest of the states lies in shells that aren't named, such as most elements' outer s, or in no orbital, as between the atoms. Most metals' empty p shells aren't projected on, so their neighbours' counts and shares take in part of that weight.", "These states are calculated without spin–orbit coupling, which would split Sn 5p.", "The remaining notes are on the crystal's structure and ground state.", "r²SCAN can give a metal moments that are too large, or that the real one lacks, and can choose the wrong order."], "values": {"filled_shells": {"Ni 3d": {"electrons_per_atom": 8.8, "centre_eV": -2.1, "lower_mark_eV": -3.9, "upper_mark_eV": -0.7}, "Sn 5s": {"electrons_per_atom": 1.4, "centre_eV": -9.07, "lower_mark_eV": -10.7, "upper_mark_eV": -2.8}, "Sn 5p": {"electrons_per_atom": 3.1, "centre_eV": -5.01, "lower_mark_eV": -7.1, "upper_mark_eV": -2.2}}, "states_at_the_fermi_level_per_eV_per_atom": 0.8, "mean_states_per_eV_per_atom_in_ranges_from_the_fermi_level": {"−1.5 to 0 eV": 1.88, "−0.3 to 0 eV": 1.03, "0 to 0.3 eV": 0.92, "0 to 1.5 eV": 0.56}, "shares_at_the_fermi_level_percent": {"Ni 3d": 90, "Sn 5p": 2, "Sn 5s": 1, "the rest": 6}, "states_at_the_fermi_level_per_eV_per_atom_of_its_element": {"Ni 3d": 0.83, "Sn 5s": 0.046, "Sn 5p": 0.16}}, "structure": {"cell": {"a": 7.195}, "sites": [["Ni", "4a", 0, 0, 0], ["Ni", "24d", 0, 0.25, 0.25], ["Sn", "4b", 0.5, 0.5, 0.5]], "relaxed_in": "r²SCAN", "starting_structure": "a calculated one from the Alexandria database"}, "ground_state": {"method": "r²SCAN", "program": "our DFT code", "energy_above_hull_meV_per_atom": 73, "magnetic_order": "ferromagnetic"}, "notes_on_the_results": {"notes": ["Within 1.5 eV of the Fermi level the density of states, per eV and atom and averaged over about 0.1 eV, is highest (3.22) at −1.25 eV. Within 1.5 eV of the Fermi level it is lowest (0.30) at the upper end of that range."]}, "run_times": {"this_property": ["Our DFT code, r²SCAN single point with density of states (8 atoms, 9×9×9 k-mesh, 16×16×16 k-mesh for the density of states, spin-polarised): 64 s on 16 vCPUs (AMD EPYC)."]}}